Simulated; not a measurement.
{"material": "amorphous Ba₀.₆Sc₀.₄O₁.₂ on GaN", "family": "amorphous insulators on GaN and silicon carbide", "design": {"channel": "GaN", "host": "Ba", "guest": "Sc", "share": 0.4, "nitrogen": 0}, "what": "one periodic stack of amorphous Ba₀.₆Sc₀.₄O₁.₂ and GaN(0001), with two interfaces", "formula": "Ba27Ga120Sc18H18N120O63", "method": "Quenched from the melt with the learned potential PET-MAD, and partly relaxed in r²SCAN with the channel's inner planes held. The barriers use this stack's line-up, HSE06 edges for the channel, and dielectric-dependent PBE0 edges for the vibrating glass. The channel is two mirrored halves, whose backs are capped with hydrogen and face each other across a gap.", "check_against_measurements": {"summary": "Barriers for holes were compared with 18 photoemission values from three groups, mostly of simple oxides on GaN. A change of insulator within one group's values was 0.63 eV off, against 1.03 eV for predicting no change, but among the metal oxides alone it was hardly better than predicting no change. Barriers for electrons failed the same check (1.6 eV off, no better than no change), and oxynitrides, the interface's own dipole and the other properties are unchecked.", "properties": {"barrier for holes": {"bar": "missed, with an error in a change of 0.63 eV, where 0.5 was allowed and predicting no change gives 1.03", "least_change_taken_as_resolved": "0.65 eV"}}, "failed": {"barrier for electrons": "an error in a change of 1.63 eV, against a bar of 0.50 and 1.60 for predicting no change"}}, "known_limit": "Against 12 measured cases on GaN and SiC, ten of this method's conduction edges were within about 0.8 eV, as often high as low. MgO's was about 3 eV too low, and that of an oxide of Al and Ti 1.5 eV too high. So a change in the barrier for electrons between insulators was no better than predicting none.", "caveats": ["By our own rule, a cell is partly crystallised if its cations' strongest Bragg peak is over half a perfect crystal's. Glassy ones have 0.15 to 0.4 of it, and some lie between.", "The hybrid's gaps of these glasses can miss those of real films by about 2 eV either way. Silica's is 9.9 eV against a measured 8.9 (Afanas'ev and Stesmans, 2000), and MgO's barriers on GaN are 2.3 eV for holes and 0.1 for electrons, against a measured 1.2 and 2.8 (Supardan and colleagues, 2019)."], "quench_ps": 13.8, "partly_crystallised": false, "strongest_bragg_peak_of_the_cations": 0.304, "barriers_ev": {"electrons": 1.903, "holes": -0.282}, "r2scan_gap_at_one_k_point_ev": 1.518, "largest_force_left_ev_angstrom": 0.071, "structure_from_learned_potential": {"lattice_angstrom": [[9.567, 5.524, 0.0], [-9.567, 5.524, 0.0], [0.0, 0.0, 52.215]], "sites_fractional": [["Ga", 0.0021, 0.4967, 0.5399], ["Ga", 0.1603, 0.8314, 0.5412], ["Ga", 0.9952, 0.9971, 0.5386], ["Ga", 0.1614, 0.3273, 0.5383], ["Ga", 0.3355, 0.6698, 0.5377], ["Ga", 0.3383, 0.1631, 0.5403], ["Ga", 0.4916, 0.496, 0.5389], ["Ga", 0.6693, 0.8355, 0.5289], ["Ga", 0.5227, 0.0094, 0.5364], ["Ga", 0.6667, 0.3401, 0.5268], ["Ga", 0.8375, 0.6685, 0.5418], ["Ga", 0.8126, 0.155, 0.5357], ["N", 0.1654, 0.6672, 0.5264], ["N", 0.3405, 0.9956, 0.528], ["N", 0.1683, 0.1617, 0.5266], ["N", 0.3285, 0.4984, 0.5253], ["N", 0.5013, 0.8345, 0.5238], ["N", 0.4962, 0.3345, 0.5243], ["N", 0.6661, 0.6639, 0.5269], ["N", 0.8343, 0.0026, 0.523], ["N", 0.6657, 0.1757, 0.5205], ["N", 0.8386, 0.5049, 0.5259], ["N", 0.9968, 0.8315, 0.5259], ["N", 0.99, 0.3235, 0.5265], ["Ga", 0.1665, 0.6677, 0.4887], ["Ga", 0.3332, 0.9989, 0.4891], ["Ga", 0.1669, 0.1659, 0.4887], ["Ga", 0.3322, 0.4998, 0.488], ["Ga", 0.4975, 0.8328, 0.4863], ["Ga", 0.4954, 0.3326, 0.4866], ["Ga", 0.6671, 0.6633, 0.4877], ["Ga", 0.8364, 0.0024, 0.486], ["Ga", 0.6665, 0.1656, 0.4844], ["Ga", 0.8386, 0.5047, 0.4872], ["Ga", 0.0001, 0.8333, 0.4886], ["Ga", 0.9993, 0.3328, 0.4884], ["N", 0.0, 0.5, 0.4753], ["N", 0.1667, 0.8333, 0.4753], ["N", 0.0, 0.0, 0.4753], ["N", 0.1667, 0.3333, 0.4753], ["N", 0.3333, 0.6667, 0.4753], ["N", 0.3333, 0.1667, 0.4753], ["N", 0.5, 0.5, 0.4753], ["N", 0.6667, 0.8333, 0.4753], ["N", 0.5, 0.0, 0.4753], ["N", 0.6667, 0.3333, 0.4753], ["N", 0.8333, 0.6667, 0.4753], ["N", 0.8333, 0.1667, 0.4753], ["Ga", 0.0, 0.5, 0.4379], ["Ga", 0.1667, 0.8333, 0.4379], ["Ga", 0.0, 0.0, 0.4379], ["Ga", 0.1667, 0.3333, 0.4379], ["Ga", 0.3333, 0.6667, 0.4379], ["Ga", 0.3333, 0.1667, 0.4379], ["Ga", 0.5, 0.5, 0.4379], ["Ga", 0.6667, 0.8333, 0.4379], ["Ga", 0.5, 0.0, 0.4379], ["Ga", 0.6667, 0.3333, 0.4379], ["Ga", 0.8333, 0.6667, 0.4379], ["Ga", 0.8333, 0.1667, 0.4379], ["N", 0.1667, 0.6667, 0.4256], ["N", 0.3333, 1.0, 0.4256], ["N", 0.1667, 0.1667, 0.4256], ["N", 0.3333, 0.5, 0.4256], ["N", 0.5, 0.8333, 0.4256], ["N", 0.5, 0.3333, 0.4256], ["N", 0.6667, 0.6667, 0.4256], ["N", 0.8333, 1.0, 0.4256], ["N", 0.6667, 0.1667, 0.4256], ["N", 0.8333, 0.5, 0.4256], ["N", 0.0, 0.8333, 0.4256], ["N", 1.0, 0.3333, 0.4256], ["Ga", 0.1667, 0.6667, 0.3881], ["Ga", 0.3333, 1.0, 0.3881], ["Ga", 0.1667, 0.1667, 0.3881], ["Ga", 0.3333, 0.5, 0.3881], ["Ga", 0.5, 0.8333, 0.3881], ["Ga", 0.5, 0.3333, 0.3881], ["Ga", 0.6667, 0.6667, 0.3881], ["Ga", 0.8333, 1.0, 0.3881], ["Ga", 0.6667, 0.1667, 0.3881], ["Ga", 0.8333, 0.5, 0.3881], ["Ga", 0.0, 0.8333, 0.3881], ["Ga", 1.0, 0.3333, 0.3881], ["N", 0.0, 0.5, 0.3759], ["N", 0.1667, 0.8333, 0.3759], ["N", 0.0, 0.0, 0.3759], ["N", 0.1667, 0.3333, 0.3759], ["N", 0.3333, 0.6667, 0.3759], ["N", 0.3333, 0.1667, 0.3759], ["N", 0.5, 0.5, 0.3759], ["N", 0.6667, 0.8333, 0.3759], ["N", 0.5, 0.0, 0.3759], ["N", 0.6667, 0.3333, 0.3759], ["N", 0.8333, 0.6667, 0.3759], ["N", 0.8333, 0.1667, 0.3759], ["Ga", 0.0, 0.5, 0.3384], ["Ga", 0.1667, 0.8333, 0.3384], ["Ga", 0.0, 0.0, 0.3384], ["Ga", 0.1667, 0.3333, 0.3384], ["Ga", 0.3333, 0.6667, 0.3384], ["Ga", 0.3333, 0.1667, 0.3384], ["Ga", 0.5, 0.5, 0.3384], ["Ga", 0.6667, 0.8333, 0.3384], ["Ga", 0.5, 0.0, 0.3384], ["Ga", 0.6667, 0.3333, 0.3384], ["Ga", 0.8333, 0.6667, 0.3384], ["Ga", 0.8333, 0.1667, 0.3384], ["N", 0.1667, 0.6667, 0.3261], ["N", 0.3333, 1.0, 0.3261], ["N", 0.1667, 0.1667, 0.3261], ["N", 0.3333, 0.5, 0.3261], ["N", 0.5, 0.8333, 0.3261], ["N", 0.5, 0.3333, 0.3261], ["N", 0.6667, 0.6667, 0.3261], ["N", 0.8333, 1.0, 0.3261], ["N", 0.6667, 0.1667, 0.3261], ["N", 0.8333, 0.5, 0.3261], ["N", 0.0, 0.8333, 0.3261], ["N", 1.0, 0.3333, 0.3261], ["H", 0.3333, 1.0, 0.3066], ["H", 0.1667, 0.1667, 0.3066], ["H", 0.3333, 0.5, 0.3066], ["H", 0.5, 0.8333, 0.3066], ["H", 0.6667, 0.6667, 0.3066], ["H", 0.6667, 0.1667, 0.3066], ["H", 0.8333, 0.5, 0.3066], ["H", 0.0, 0.8333, 0.3066], ["H", 1.0, 0.3333, 0.3066], ["Ga", 0.0038, 0.5031, 0.9967], ["Ga", 0.1729, 0.8358, 0.9984], ["Ga", 0.9979, 0.9973, 0.9969], ["Ga", 0.1704, 0.3312, 0.9998], ["Ga", 0.3296, 0.6628, 0.9989], ["Ga", 0.3362, 0.1699, 0.9993], ["Ga", 0.5081, 0.5104, 0.9982], ["Ga", 0.6679, 0.8323, 0.0074], ["Ga", 0.5054, 0.9995, 0.9976], ["Ga", 0.6645, 0.335, 0.9972], ["Ga", 0.8364, 0.6664, 0.0079], ["Ga", 0.8354, 0.1712, 0.0067], ["N", 0.1657, 0.6672, 0.0118], ["N", 0.34, 0.0022, 0.0116], ["N", 0.1633, 0.1607, 0.0116], ["N", 0.3369, 0.5002, 0.012], ["N", 0.4996, 0.831, 0.0119], ["N", 0.5024, 0.3398, 0.0115], ["N", 0.6725, 0.6701, 0.0151], ["N", 0.8347, 0.0022, 0.0127], ["N", 0.6665, 0.1682, 0.0118], ["N", 0.8355, 0.4979, 0.0116], ["N", 0.0039, 0.8354, 0.012], ["N", 0.0034, 0.3371, 0.0122], ["Ga", 0.1662, 0.6669, 0.049], ["Ga", 0.3341, 0.0006, 0.0489], ["Ga", 0.167, 0.1662, 0.0491], ["Ga", 0.3343, 0.5003, 0.0492], ["Ga", 0.4969, 0.833, 0.0501], ["Ga", 0.5, 0.3342, 0.0488], ["Ga", 0.6652, 0.6646, 0.0522], ["Ga", 0.8358, 0.0008, 0.0512], ["Ga", 0.6639, 0.1666, 0.0499], ["Ga", 0.8338, 0.4966, 0.0499], ["Ga", 0.0036, 0.8363, 0.0501], ["Ga", 0.0032, 0.3366, 0.0501], ["N", 0.0, 0.5, 0.062], ["N", 0.1667, 0.8333, 0.062], ["N", 0.0, 0.0, 0.062], ["N", 0.1667, 0.3333, 0.062], ["N", 0.3333, 0.6667, 0.062], ["N", 0.3333, 0.1667, 0.062], ["N", 0.5, 0.5, 0.062], ["N", 0.6667, 0.8333, 0.062], ["N", 0.5, 0.0, 0.062], ["N", 0.6667, 0.3333, 0.062], ["N", 0.8333, 0.6667, 0.062], ["N", 0.8333, 0.1667, 0.062], ["Ga", 0.0, 0.5, 0.0995], ["Ga", 0.1667, 0.8333, 0.0995], ["Ga", 0.0, 0.0, 0.0995], ["Ga", 0.1667, 0.3333, 0.0995], ["Ga", 0.3333, 0.6667, 0.0995], ["Ga", 0.3333, 0.1667, 0.0995], ["Ga", 0.5, 0.5, 0.0995], ["Ga", 0.6667, 0.8333, 0.0995], ["Ga", 0.5, 0.0, 0.0995], ["Ga", 0.6667, 0.3333, 0.0995], ["Ga", 0.8333, 0.6667, 0.0995], ["Ga", 0.8333, 0.1667, 0.0995], ["N", 0.1667, 0.6667, 0.1117], ["N", 0.3333, 1.0, 0.1117], ["N", 0.1667, 0.1667, 0.1117], ["N", 0.3333, 0.5, 0.1117], ["N", 0.5, 0.8333, 0.1117], ["N", 0.5, 0.3333, 0.1117], ["N", 0.6667, 0.6667, 0.1117], ["N", 0.8333, 1.0, 0.1117], ["N", 0.6667, 0.1667, 0.1117], ["N", 0.8333, 0.5, 0.1117], ["N", 0.0, 0.8333, 0.1117], ["N", 1.0, 0.3333, 0.1117], ["Ga", 0.1667, 0.6667, 0.1492], ["Ga", 0.3333, 1.0, 0.1492], ["Ga", 0.1667, 0.1667, 0.1492], ["Ga", 0.3333, 0.5, 0.1492], ["Ga", 0.5, 0.8333, 0.1492], ["Ga", 0.5, 0.3333, 0.1492], ["Ga", 0.6667, 0.6667, 0.1492], ["Ga", 0.8333, 1.0, 0.1492], ["Ga", 0.6667, 0.1667, 0.1492], ["Ga", 0.8333, 0.5, 0.1492], ["Ga", 0.0, 0.8333, 0.1492], ["Ga", 1.0, 0.3333, 0.1492], ["N", 0.0, 0.5, 0.1615], ["N", 0.1667, 0.8333, 0.1615], ["N", 0.0, 0.0, 0.1615], ["N", 0.1667, 0.3333, 0.1615], ["N", 0.3333, 0.6667, 0.1615], ["N", 0.3333, 0.1667, 0.1615], ["N", 0.5, 0.5, 0.1615], ["N", 0.6667, 0.8333, 0.1615], ["N", 0.5, 0.0, 0.1615], ["N", 0.6667, 0.3333, 0.1615], ["N", 0.8333, 0.6667, 0.1615], ["N", 0.8333, 0.1667, 0.1615], ["Ga", 0.0, 0.5, 0.199], ["Ga", 0.1667, 0.8333, 0.199], ["Ga", 0.0, 0.0, 0.199], ["Ga", 0.1667, 0.3333, 0.199], ["Ga", 0.3333, 0.6667, 0.199], ["Ga", 0.3333, 0.1667, 0.199], ["Ga", 0.5, 0.5, 0.199], ["Ga", 0.6667, 0.8333, 0.199], ["Ga", 0.5, 0.0, 0.199], ["Ga", 0.6667, 0.3333, 0.199], ["Ga", 0.8333, 0.6667, 0.199], ["Ga", 0.8333, 0.1667, 0.199], ["N", 0.1667, 0.6667, 0.2112], ["N", 0.3333, 1.0, 0.2112], ["N", 0.1667, 0.1667, 0.2112], ["N", 0.3333, 0.5, 0.2112], ["N", 0.5, 0.8333, 0.2112], ["N", 0.5, 0.3333, 0.2112], ["N", 0.6667, 0.6667, 0.2112], ["N", 0.8333, 1.0, 0.2112], ["N", 0.6667, 0.1667, 0.2112], ["N", 0.8333, 0.5, 0.2112], ["N", 0.0, 0.8333, 0.2112], ["N", 1.0, 0.3333, 0.2112], ["H", 0.3333, 1.0, 0.2308], ["H", 0.1667, 0.1667, 0.2308], ["H", 0.3333, 0.5, 0.2308], ["H", 0.5, 0.8333, 0.2308], ["H", 0.6667, 0.6667, 0.2308], ["H", 0.6667, 0.1667, 0.2308], ["H", 0.8333, 0.5, 0.2308], ["H", 0.0, 0.8333, 0.2308], ["H", 1.0, 0.3333, 0.2308], ["Sc", 0.0694, 0.6675, 0.719], ["Sc", 0.1816, 0.483, 0.9455], ["O", 0.5505, 0.0034, 0.7867], ["Ba", 0.6443, 0.3767, 0.591], ["O", 0.6344, 0.6993, 0.8428], ["O", 0.1308, 0.8374, 0.5758], ["O", 0.8109, 0.8675, 0.7014], ["O", 0.5143, 0.9875, 0.9628], ["O", 0.453, 0.3387, 0.6271], ["O", 0.3777, 0.0804, 0.8236], ["Sc", 0.7681, 0.4538, 0.7799], ["Ba", 0.3752, 0.9262, 0.5975], ["O", 0.2972, 0.5393, 0.6704], ["O", 0.0109, 0.7804, 0.6269], ["Ba", 0.7037, 0.1926, 0.8217], ["O", 0.0245, 0.6752, 0.6831], ["Ba", 0.6329, 0.153, 0.6553], ["Ba", 0.8924, 0.1426, 0.6005], ["O", 0.3792, 0.1826, 0.5742], ["O", 0.8347, 0.4609, 0.6226], ["O", 0.9346, 0.9757, 0.5716], ["O", 0.486, 0.4781, 0.5736], ["Ba", 0.1077, 0.3621, 0.8317], ["O", 0.1635, 0.333, 0.5733], ["Sc", 0.4261, 0.5051, 0.6484], ["Ba", 0.6329, 0.7363, 0.5921], ["O", 0.3321, 0.5722, 0.8616], ["O", 0.1341, 0.8595, 0.7312], ["O", 0.228, 0.7743, 0.7953], ["Ba", 0.4504, 0.2905, 0.7069], ["O", 0.5898, 0.6876, 0.6389], ["O", 0.5104, 0.9102, 0.8428], ["Ba", 0.4647, 0.4368, 0.8374], ["O", 0.6122, 0.3545, 0.7489], ["O", 0.7733, 0.5327, 0.912], ["Sc", 0.3128, 0.3132, 0.594], ["O", 0.2239, 0.6292, 0.7283], ["O", 0.7909, 0.2714, 0.7704], ["Ba", 0.256, 0.7464, 0.6591], ["O", 0.8734, 0.6707, 0.7844], ["Ba", 0.839, 0.8956, 0.8168], ["O", 0.6258, 0.3782, 0.8066], ["Sc", 0.028, 0.6917, 0.808], ["O", 0.3545, 0.5127, 0.9221], ["Sc", 0.2464, 0.4378, 0.8908], ["Sc", 0.5188, 0.7601, 0.8617], ["Ba", 0.8697, 0.064, 0.8866], ["O", 0.8532, 0.0037, 0.7736], ["O", 0.6791, 0.3143, 0.6943], ["Sc", 0.3032, 0.1597, 0.6421], ["O", 0.0098, 0.7936, 0.8376], ["O", 0.9826, 0.921, 0.8984], ["Ba", 0.1406, 0.1375, 0.9328], ["O", 0.1689, 0.1169, 0.6134], ["O", 0.0103, 0.4962, 0.9618], ["Ba", 0.2218, 0.0245, 0.8688], ["O", 0.5256, 0.4905, 0.6812], ["O", 0.5731, 0.5865, 0.9668], ["O", 0.0161, 0.4946, 0.5747], ["O", 0.8907, 0.1285, 0.8411], ["Ba", 0.7774, 0.5523, 0.6628], ["Ba", 0.5213, 0.4001, 0.934], ["Ba", 0.942, 0.7527, 0.9399], ["O", 0.8656, 0.9262, 0.6239], ["Sc", 0.3542, 0.0101, 0.9488], ["O", 0.3674, 0.0241, 0.6445], ["O", 0.8417, 0.0973, 0.6662], ["O", 0.1582, 0.3233, 0.9653], ["Sc", 0.9884, 0.6271, 0.6028], ["O", 0.6366, 0.8375, 0.8926], ["Ba", 0.8272, 0.3551, 0.9283], ["O", 0.2777, 0.3524, 0.8033], ["Ba", 0.0114, 0.9181, 0.6705], ["O", 0.2169, 0.1801, 0.6743], ["Ba", 0.5414, 0.7696, 0.9392], ["O", 0.5717, 0.9024, 0.6778], ["O", 0.8425, 0.1898, 0.7235], ["Ba", 0.0659, 0.4302, 0.7651], ["O", 0.3179, 0.6556, 0.9644], ["Sc", 0.0207, 0.9213, 0.6018], ["O", 0.3417, 0.1705, 0.9644], ["O", 0.6713, 0.0594, 0.5623], ["Ba", 0.4827, 0.6752, 0.705], ["Ba", 0.8208, 0.6955, 0.8738], ["O", 0.6079, 0.9256, 0.7337], ["O", 0.0686, 0.3776, 0.9114], ["Ba", 0.3589, 0.8683, 0.7505], ["Sc", 0.6973, 0.9002, 0.6468], ["O", 0.3268, 0.0553, 0.9147], ["Sc", 0.3994, 0.9208, 0.8145], ["O", 0.9159, 0.5115, 0.7392], ["O", 0.1751, 0.8553, 0.9637], ["Sc", 0.2116, 0.5345, 0.592], ["O", 0.2353, 0.2702, 0.8754], ["O", 0.9488, 0.9613, 0.9637], ["O", 0.6718, 0.3397, 0.9633], ["O", 0.3681, 0.6938, 0.5723], ["Ba", 0.0725, 0.3087, 0.6814], ["Ba", 0.9024, 0.8385, 0.7463], ["Sc", 0.7268, 0.0641, 0.7611], ["O", 0.2908, 0.4538, 0.6167], ["O", 0.6323, 0.9782, 0.6203], ["O", 0.8235, 0.6394, 0.5765], ["Sc", 0.76, 0.3249, 0.7293], ["Ba", 0.3947, 0.2214, 0.7845], ["O", 0.9564, 0.4828, 0.8056], ["Sc", 0.7429, 0.0039, 0.7021], ["O", 0.1818, 0.6602, 0.6145]]}, "structure_after_r2scan": {"lattice_angstrom": [[9.567, 5.524, 0.0], [-9.567, 5.524, 0.0], [0.0, 0.0, 52.215]], "sites_fractional": [["Ga", 0.0003, 0.4969, 0.5398], ["Ga", 0.1583, 0.8315, 0.5412], ["Ga", 0.9939, 0.9973, 0.5389], ["Ga", 0.1605, 0.328, 0.5382], ["Ga", 0.3336, 0.6695, 0.5378], ["Ga", 0.3363, 0.1632, 0.5404], ["Ga", 0.4903, 0.497, 0.5392], ["Ga", 0.6698, 0.8383, 0.5305], ["Ga", 0.5212, 0.0079, 0.5368], ["Ga", 0.6661, 0.3404, 0.5275], ["Ga", 0.8359, 0.6692, 0.5419], ["Ga", 0.8132, 0.1546, 0.5361], ["N", 0.164, 0.6673, 0.5263], ["N", 0.3395, 0.996, 0.528], ["N", 0.1673, 0.1621, 0.5266], ["N", 0.3275, 0.4987, 0.5252], ["N", 0.5003, 0.8338, 0.5238], ["N", 0.4957, 0.3351, 0.5246], ["N", 0.6649, 0.6654, 0.5269], ["N", 0.8345, 0.0033, 0.5228], ["N", 0.665, 0.1757, 0.521], ["N", 0.8374, 0.5055, 0.5257], ["N", 0.9955, 0.832, 0.5258], ["N", 0.9893, 0.3243, 0.5263], ["Ga", 0.1664, 0.6678, 0.4889], ["Ga", 0.3333, 0.9988, 0.4894], ["Ga", 0.1666, 0.1658, 0.4889], ["Ga", 0.3321, 0.4998, 0.4882], ["Ga", 0.4979, 0.8327, 0.4867], ["Ga", 0.4955, 0.3328, 0.487], ["Ga", 0.667, 0.6642, 0.4882], ["Ga", 0.836, 0.0019, 0.4862], ["Ga", 0.6666, 0.1658, 0.485], ["Ga", 0.8383, 0.5047, 0.4875], ["Ga", 0.9998, 0.8333, 0.4888], ["Ga", 0.999, 0.3327, 0.4886], ["N", 0.0, 0.5, 0.4753], ["N", 0.1667, 0.8333, 0.4753], ["N", 0.0, 0.0, 0.4753], ["N", 0.1667, 0.3333, 0.4753], ["N", 0.3333, 0.6667, 0.4753], ["N", 0.3333, 0.1667, 0.4753], ["N", 0.5, 0.5, 0.4753], ["N", 0.6667, 0.8333, 0.4753], ["N", 0.5, 0.0, 0.4753], ["N", 0.6667, 0.3333, 0.4753], ["N", 0.8333, 0.6667, 0.4753], ["N", 0.8333, 0.1667, 0.4753], ["Ga", 0.0, 0.5, 0.4379], ["Ga", 0.1667, 0.8333, 0.4379], ["Ga", 0.0, 0.0, 0.4379], ["Ga", 0.1667, 0.3333, 0.4379], ["Ga", 0.3333, 0.6667, 0.4379], ["Ga", 0.3333, 0.1667, 0.4379], ["Ga", 0.5, 0.5, 0.4379], ["Ga", 0.6667, 0.8333, 0.4379], ["Ga", 0.5, 0.0, 0.4379], ["Ga", 0.6667, 0.3333, 0.4379], ["Ga", 0.8333, 0.6667, 0.4379], ["Ga", 0.8333, 0.1667, 0.4379], ["N", 0.1667, 0.6667, 0.4256], ["N", 0.3333, 1.0, 0.4256], ["N", 0.1667, 0.1667, 0.4256], ["N", 0.3333, 0.5, 0.4256], ["N", 0.5, 0.8333, 0.4256], ["N", 0.5, 0.3333, 0.4256], ["N", 0.6667, 0.6667, 0.4256], ["N", 0.8333, 1.0, 0.4256], ["N", 0.6667, 0.1667, 0.4256], ["N", 0.8333, 0.5, 0.4256], ["N", 0.0, 0.8333, 0.4256], ["N", 1.0, 0.3333, 0.4256], ["Ga", 0.1667, 0.6667, 0.3881], ["Ga", 0.3333, 1.0, 0.3881], ["Ga", 0.1667, 0.1667, 0.3881], ["Ga", 0.3333, 0.5, 0.3881], ["Ga", 0.5, 0.8333, 0.3881], ["Ga", 0.5, 0.3333, 0.3881], ["Ga", 0.6667, 0.6667, 0.3881], ["Ga", 0.8333, 1.0, 0.3881], ["Ga", 0.6667, 0.1667, 0.3881], ["Ga", 0.8333, 0.5, 0.3881], ["Ga", 0.0, 0.8333, 0.3881], ["Ga", 1.0, 0.3333, 0.3881], ["N", 0.0, 0.5, 0.3759], ["N", 0.1667, 0.8333, 0.3759], ["N", 0.0, 0.0, 0.3759], ["N", 0.1667, 0.3333, 0.3759], ["N", 0.3333, 0.6667, 0.3759], ["N", 0.3333, 0.1667, 0.3759], ["N", 0.5, 0.5, 0.3759], ["N", 0.6667, 0.8333, 0.3759], ["N", 0.5, 0.0, 0.3759], ["N", 0.6667, 0.3333, 0.3759], ["N", 0.8333, 0.6667, 0.3759], ["N", 0.8333, 0.1667, 0.3759], ["Ga", 0.0, 0.5, 0.3384], ["Ga", 0.1667, 0.8333, 0.3384], ["Ga", 0.0, 0.0, 0.3384], ["Ga", 0.1667, 0.3333, 0.3384], ["Ga", 0.3333, 0.6667, 0.3384], ["Ga", 0.3333, 0.1667, 0.3384], ["Ga", 0.5, 0.5, 0.3384], ["Ga", 0.6667, 0.8333, 0.3384], ["Ga", 0.5, 0.0, 0.3384], ["Ga", 0.6667, 0.3333, 0.3384], ["Ga", 0.8333, 0.6667, 0.3384], ["Ga", 0.8333, 0.1667, 0.3384], ["N", 0.1667, 0.6667, 0.3261], ["N", 0.3333, 1.0, 0.3261], ["N", 0.1667, 0.1667, 0.3261], ["N", 0.3333, 0.5, 0.3261], ["N", 0.5, 0.8333, 0.3261], ["N", 0.5, 0.3333, 0.3261], ["N", 0.6667, 0.6667, 0.3261], ["N", 0.8333, 1.0, 0.3261], ["N", 0.6667, 0.1667, 0.3261], ["N", 0.8333, 0.5, 0.3261], ["N", 0.0, 0.8333, 0.3261], ["N", 1.0, 0.3333, 0.3261], ["H", 0.3333, 1.0, 0.3066], ["H", 0.1667, 0.1667, 0.3066], ["H", 0.3333, 0.5, 0.3066], ["H", 0.5, 0.8333, 0.3066], ["H", 0.6667, 0.6667, 0.3066], ["H", 0.6667, 0.1667, 0.3066], ["H", 0.8333, 0.5, 0.3066], ["H", 0.0, 0.8333, 0.3066], ["H", 1.0, 0.3333, 0.3066], ["Ga", 0.0042, 0.5015, 0.9969], ["Ga", 0.1702, 0.8329, 0.9998], ["Ga", 0.9981, 0.9961, 0.9965], ["Ga", 0.171, 0.3304, 0.9996], ["Ga", 0.3292, 0.6627, 0.9988], ["Ga", 0.3354, 0.1683, 0.998], ["Ga", 0.5067, 0.5107, 0.9985], ["Ga", 0.6675, 0.8292, 0.0055], ["Ga", 0.5036, 0.9986, 0.9974], ["Ga", 0.6642, 0.3348, 0.997], ["Ga", 0.8356, 0.6661, 0.0066], ["Ga", 0.8349, 0.1697, 0.0062], ["N", 0.1653, 0.665, 0.0124], ["N", 0.3393, 0.0021, 0.0117], ["N", 0.1641, 0.1598, 0.0114], ["N", 0.3359, 0.5001, 0.0122], ["N", 0.5005, 0.8308, 0.0117], ["N", 0.5007, 0.3385, 0.0111], ["N", 0.6725, 0.6689, 0.0152], ["N", 0.8337, 0.0004, 0.0123], ["N", 0.6662, 0.1677, 0.0116], ["N", 0.8356, 0.498, 0.0115], ["N", 0.0022, 0.8347, 0.0124], ["N", 0.0035, 0.335, 0.0122], ["Ga", 0.1662, 0.6664, 0.0491], ["Ga", 0.3343, 0.0011, 0.0488], ["Ga", 0.1671, 0.1657, 0.0486], ["Ga", 0.334, 0.5002, 0.0491], ["Ga", 0.4976, 0.833, 0.0496], ["Ga", 0.4993, 0.3339, 0.0484], ["Ga", 0.6656, 0.6651, 0.0518], ["Ga", 0.8352, 0.0, 0.0505], ["Ga", 0.6639, 0.1666, 0.0495], ["Ga", 0.8338, 0.4972, 0.0495], ["Ga", 0.0026, 0.8356, 0.0499], ["Ga", 0.0031, 0.3362, 0.0498], ["N", 0.0, 0.5, 0.062], ["N", 0.1667, 0.8333, 0.062], ["N", 0.0, 0.0, 0.062], ["N", 0.1667, 0.3333, 0.062], ["N", 0.3333, 0.6667, 0.062], ["N", 0.3333, 0.1667, 0.062], ["N", 0.5, 0.5, 0.062], ["N", 0.6667, 0.8333, 0.062], ["N", 0.5, 0.0, 0.062], ["N", 0.6667, 0.3333, 0.062], ["N", 0.8333, 0.6667, 0.062], ["N", 0.8333, 0.1667, 0.062], ["Ga", 0.0, 0.5, 0.0995], ["Ga", 0.1667, 0.8333, 0.0995], ["Ga", 0.0, 0.0, 0.0995], ["Ga", 0.1667, 0.3333, 0.0995], ["Ga", 0.3333, 0.6667, 0.0995], ["Ga", 0.3333, 0.1667, 0.0995], ["Ga", 0.5, 0.5, 0.0995], ["Ga", 0.6667, 0.8333, 0.0995], ["Ga", 0.5, 0.0, 0.0995], ["Ga", 0.6667, 0.3333, 0.0995], ["Ga", 0.8333, 0.6667, 0.0995], ["Ga", 0.8333, 0.1667, 0.0995], ["N", 0.1667, 0.6667, 0.1117], ["N", 0.3333, 1.0, 0.1117], ["N", 0.1667, 0.1667, 0.1117], ["N", 0.3333, 0.5, 0.1117], ["N", 0.5, 0.8333, 0.1117], ["N", 0.5, 0.3333, 0.1117], ["N", 0.6667, 0.6667, 0.1117], ["N", 0.8333, 1.0, 0.1117], ["N", 0.6667, 0.1667, 0.1117], ["N", 0.8333, 0.5, 0.1117], ["N", 0.0, 0.8333, 0.1117], ["N", 1.0, 0.3333, 0.1117], ["Ga", 0.1667, 0.6667, 0.1492], ["Ga", 0.3333, 1.0, 0.1492], ["Ga", 0.1667, 0.1667, 0.1492], ["Ga", 0.3333, 0.5, 0.1492], ["Ga", 0.5, 0.8333, 0.1492], ["Ga", 0.5, 0.3333, 0.1492], ["Ga", 0.6667, 0.6667, 0.1492], ["Ga", 0.8333, 1.0, 0.1492], ["Ga", 0.6667, 0.1667, 0.1492], ["Ga", 0.8333, 0.5, 0.1492], ["Ga", 0.0, 0.8333, 0.1492], ["Ga", 1.0, 0.3333, 0.1492], ["N", 0.0, 0.5, 0.1615], ["N", 0.1667, 0.8333, 0.1615], ["N", 0.0, 0.0, 0.1615], ["N", 0.1667, 0.3333, 0.1615], ["N", 0.3333, 0.6667, 0.1615], ["N", 0.3333, 0.1667, 0.1615], ["N", 0.5, 0.5, 0.1615], ["N", 0.6667, 0.8333, 0.1615], ["N", 0.5, 0.0, 0.1615], ["N", 0.6667, 0.3333, 0.1615], ["N", 0.8333, 0.6667, 0.1615], ["N", 0.8333, 0.1667, 0.1615], ["Ga", 0.0, 0.5, 0.199], ["Ga", 0.1667, 0.8333, 0.199], ["Ga", 0.0, 0.0, 0.199], ["Ga", 0.1667, 0.3333, 0.199], ["Ga", 0.3333, 0.6667, 0.199], ["Ga", 0.3333, 0.1667, 0.199], ["Ga", 0.5, 0.5, 0.199], ["Ga", 0.6667, 0.8333, 0.199], ["Ga", 0.5, 0.0, 0.199], ["Ga", 0.6667, 0.3333, 0.199], ["Ga", 0.8333, 0.6667, 0.199], ["Ga", 0.8333, 0.1667, 0.199], ["N", 0.1667, 0.6667, 0.2112], ["N", 0.3333, 1.0, 0.2112], ["N", 0.1667, 0.1667, 0.2112], ["N", 0.3333, 0.5, 0.2112], ["N", 0.5, 0.8333, 0.2112], ["N", 0.5, 0.3333, 0.2112], ["N", 0.6667, 0.6667, 0.2112], ["N", 0.8333, 1.0, 0.2112], ["N", 0.6667, 0.1667, 0.2112], ["N", 0.8333, 0.5, 0.2112], ["N", 0.0, 0.8333, 0.2112], ["N", 1.0, 0.3333, 0.2112], ["H", 0.3333, 1.0, 0.2308], ["H", 0.1667, 0.1667, 0.2308], ["H", 0.3333, 0.5, 0.2308], ["H", 0.5, 0.8333, 0.2308], ["H", 0.6667, 0.6667, 0.2308], ["H", 0.6667, 0.1667, 0.2308], ["H", 0.8333, 0.5, 0.2308], ["H", 0.0, 0.8333, 0.2308], ["H", 1.0, 0.3333, 0.2308], ["Sc", 0.0461, 0.6746, 0.7184], ["Sc", 0.1818, 0.4807, 0.9456], ["O", 0.5393, 0.0194, 0.784], ["Ba", 0.6351, 0.3759, 0.5914], ["O", 0.628, 0.6796, 0.849], ["O", 0.1247, 0.8375, 0.5753], ["O", 0.794, 0.8762, 0.7007], ["O", 0.5086, 0.9856, 0.9628], ["O", 0.443, 0.3391, 0.6275], ["O", 0.413, 0.0886, 0.8287], ["Sc", 0.7677, 0.4722, 0.7787], ["Ba", 0.3646, 0.9233, 0.5987], ["O", 0.2817, 0.5462, 0.6693], ["O", 0.0081, 0.7828, 0.6263], ["Ba", 0.7068, 0.213, 0.8198], ["O", 0.996, 0.6788, 0.6828], ["Ba", 0.6182, 0.1567, 0.6546], ["Ba", 0.8893, 0.1449, 0.6028], ["O", 0.3733, 0.1816, 0.5744], ["O", 0.8253, 0.4618, 0.6224], ["O", 0.928, 0.975, 0.5713], ["O", 0.4809, 0.479, 0.5738], ["Ba", 0.1089, 0.3741, 0.8284], ["O", 0.1588, 0.3336, 0.5729], ["Sc", 0.4115, 0.5083, 0.6487], ["Ba", 0.6274, 0.741, 0.5927], ["O", 0.3131, 0.553, 0.8607], ["O", 0.1144, 0.8678, 0.7299], ["O", 0.2315, 0.8011, 0.7937], ["Ba", 0.4275, 0.2927, 0.7076], ["O", 0.5802, 0.6898, 0.6392], ["O", 0.5306, 0.8757, 0.8336], ["Ba", 0.4622, 0.4148, 0.8415], ["O", 0.5958, 0.3593, 0.7488], ["O", 0.7739, 0.5317, 0.9121], ["Sc", 0.3054, 0.3132, 0.5944], ["O", 0.2002, 0.6337, 0.7261], ["O", 0.776, 0.2806, 0.7687], ["Ba", 0.2279, 0.7462, 0.6593], ["O", 0.8694, 0.6871, 0.7842], ["Ba", 0.7809, 0.8995, 0.8173], ["O", 0.6309, 0.3923, 0.8067], ["Sc", 0.0305, 0.7059, 0.8059], ["O", 0.3541, 0.5232, 0.9217], ["Sc", 0.2439, 0.4294, 0.8915], ["Sc", 0.5005, 0.7419, 0.8615], ["Ba", 0.8406, 0.0538, 0.8856], ["O", 0.8302, 0.0103, 0.7737], ["O", 0.6528, 0.3119, 0.6939], ["Sc", 0.2901, 0.1612, 0.6426], ["O", 0.0283, 0.7904, 0.8387], ["O", 0.9594, 0.9174, 0.895], ["Ba", 0.1366, 0.1396, 0.9305], ["O", 0.1587, 0.1206, 0.6132], ["O", 0.0086, 0.4849, 0.9625], ["Ba", 0.2107, 0.012, 0.8675], ["O", 0.5056, 0.4944, 0.6818], ["O", 0.5707, 0.5949, 0.9676], ["O", 0.0086, 0.493, 0.5745], ["O", 0.8862, 0.1432, 0.8411], ["Ba", 0.7521, 0.5507, 0.6626], ["Ba", 0.5245, 0.4135, 0.9341], ["Ba", 0.9642, 0.7718, 0.9343], ["O", 0.8556, 0.9241, 0.6238], ["Sc", 0.337, 0.992, 0.9487], ["O", 0.3514, 0.0235, 0.6444], ["O", 0.831, 0.1052, 0.6645], ["O", 0.1692, 0.3246, 0.9652], ["Sc", 0.9795, 0.6265, 0.6027], ["O", 0.5956, 0.8543, 0.8922], ["Ba", 0.8256, 0.3538, 0.9288], ["O", 0.2823, 0.3361, 0.8072], ["Ba", 0.9946, 0.9194, 0.671], ["O", 0.2032, 0.1854, 0.6741], ["Ba", 0.535, 0.7747, 0.9382], ["O", 0.5613, 0.9109, 0.6764], ["O", 0.8335, 0.2022, 0.7225], ["Ba", 0.0411, 0.4241, 0.7604], ["O", 0.3141, 0.6557, 0.9647], ["Sc", 0.0132, 0.9227, 0.602], ["O", 0.3378, 0.1626, 0.9631], ["O", 0.6712, 0.0516, 0.562], ["Ba", 0.4682, 0.6863, 0.7041], ["Ba", 0.8314, 0.68, 0.8703], ["O", 0.5924, 0.938, 0.7318], ["O", 0.0665, 0.3638, 0.9126], ["Ba", 0.3409, 0.8773, 0.7487], ["Sc", 0.6849, 0.9037, 0.6468], ["O", 0.261, 0.9868, 0.9157], ["Sc", 0.4089, 0.9241, 0.8134], ["O", 0.893, 0.52, 0.7388], ["O", 0.1665, 0.8431, 0.9655], ["Sc", 0.2029, 0.5333, 0.5919], ["O", 0.2698, 0.2717, 0.8829], ["O", 0.9466, 0.9589, 0.9635], ["O", 0.6683, 0.3414, 0.9632], ["O", 0.3613, 0.6929, 0.5722], ["Ba", 0.0608, 0.3154, 0.6808], ["Ba", 0.884, 0.8484, 0.7468], ["Sc", 0.7101, 0.074, 0.7593], ["O", 0.2787, 0.4506, 0.6166], ["O", 0.6222, 0.9795, 0.6195], ["O", 0.8187, 0.6381, 0.5763], ["Sc", 0.7387, 0.331, 0.7288], ["Ba", 0.4038, 0.2189, 0.786], ["O", 0.9563, 0.4969, 0.8014], ["Sc", 0.7307, 0.0153, 0.7011], ["O", 0.1719, 0.6576, 0.6142]]}, "definitions": "The barrier for holes is the channel's valence edge less the insulator's, and that for electrons is the insulator's conduction edge less the channel's. By our own rule, the glass's valence edge passes over one filled level for every 20 anions, which in oxides usually puts it 0.2 to 0.7 eV under the highest, and with nitrogen can put it further. Its conduction edge passes over up to as many empty levels that are spread over fewer than ten atoms.", "run_times": ["r²SCAN and HSE06 on the channel's crystal (4 atoms): 11 s on 16 vCPUs (Intel Xeon).", "melt, quench and vibrations of the glass with PET-MAD, 6 runs (99 atoms): 2,919 to 3,101 s each on 4 vCPUs (AMD EPYC).", "r²SCAN relaxation of the glass in the DFT code, 6 runs (99 atoms): 276 to 1,023 s each on 16 vCPUs (AMD EPYC, Intel Xeon).", "levels of the glass in the DFT code, once with HSE06 and twice with dielectric-dependent PBE0, 6 runs (99 atoms): 337 to 772 s each on 16 vCPUs (AMD EPYC, Intel Xeon).", "melt and quench of the insulator on the channel with PET-MAD, 10 runs (276 atoms): 1,122 to 2,822 s each on 16 vCPUs (AMD EPYC).", "r²SCAN relaxation of the stack in the DFT code, 10 runs (366 atoms): 577 to 1,699 s each on 16 vCPUs (AMD EPYC, Intel Xeon)."]}